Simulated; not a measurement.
{"formula": "CdSO4", "space_group": "Pmn2_1", "property": "relaxed structure and ground state", "method": {"name": "LDA", "program": "dft", "in_general": "The crystal is relaxed with density functional theory in a plane-wave PAW code, using LDA, the local density approximation, with spin. DFT starts from a learned potential's guess (PET-MAD or PET-OMat) where that lies near the starting structure, and from the starting structure too where the guess goes far. A few collinear magnetic orders are tried wherever a moment survives, and the relaxation keeps the starting symmetry unless such an order lowers it. All this is at 0 K, for perfectly ordered crystals, without zero-point energy, spin–orbit coupling, a Hubbard U or long-range dispersion forces.", "caveats": ["Its PAW files were made for PBE, and in tests two programs' LDA formation energies typically differed by 0.01 eV per atom, and by 0.02 in oxides.", "This is the usual orthorhombic CdSO₄. We have no sound structure of the trigonal form that has also been reported."]}, "structure": {"cell": {"a": 6.465, "b": 4.622, "c": 4.658}, "sites": [["Cd", "2a", 0, 0.1392, 0], ["S", "2a", 0, 0.6617, 0.4807], ["O", "2a", 0, 0.3487, 0.4228], ["O", "2a", 0, 0.6975, 0.7957], ["O", "4b", 0.182, 0.8042, 0.3467]], "relaxed_in": "LDA", "starting_structure": "a measured one from the Crystallography Open Database", "before_relaxation": {"space_group": "Pmn2_1", "cell": {"a": 6.558, "b": 4.698, "c": 4.719}, "sites": [["Cd", "2a", 0, 0.1416, 0], ["S", "2a", 0, 0.6657, 0.4806], ["O", "2a", 0, 0.36, 0.4203], ["O", "2a", 0, 0.7009, 0.7921], ["O", "4b", 0.1798, 0.8052, 0.3513]]}}, "values": {"volume_Å3_per_atom": 11.6, "density_g_per_cm3": 4.97, "formation_energy_eV_per_atom": -1.669, "band_gap_eV": 3.49, "least_direct_gap_eV": 3.82, "magnetic_order": "none"}, "measured": ["Measured at an unlisted temperature: a = 6.558 Å, b = 4.698 Å and c = 4.719 Å (Zeitschrift für Kristallographie 153, 121, 1980; COD 8103529). The relaxed volume is 4.3% smaller. In the measured cell, the relaxed fractional coordinates put every atom within 0.06 Å of its measured place."], "notes_on_the_results": {"notes": ["Relaxed CdSO₄: space group Pmn2_1, 12 atoms in the primitive cell, 11.60 Å³ per atom, 4.97 g/cm³", "Neighbours: Cd has 8 O (4 at 2.19 to 2.25 and 4 at 2.53 to 2.86 Å). S has 4 O (1 at 1.47, 1 at 1.48 and 2 at 1.49 Å). O1 has 1 S at 1.47 Å and 2 Cd at 2.19 and 2.86 Å. O2 has 1 S at 1.48 Å and 2 Cd at 2.25 and 2.75 Å. O3 has 1 S at 1.49 Å and 2 Cd at 2.19 and 2.53 Å. The shortest Cd–S distance is 3.14 Å.", "Formation energy: −1.669 eV per atom, from hcp Cd (space group P6_3/mmc), orthorhombic S₈ (space group Fddd) and O₂ molecules.", "Magnetism: no moments survive from a start with parallel spins.", "Band gap (LDA): 3.49 eV, indirect, from the zone-boundary point k = (0, 0.5, 0) to Γ. The least direct gap is 3.82 eV, at Γ. Here k is in the reciprocal axes of the conventional cell."]}, "run_times": {"this_calculation": ["LDA single point, 2 runs (12 atoms): 8 s (280 k-points) and 10 s (72 k-points, spin-polarised) on 4 vCPUs (AMD EPYC).", "LDA relaxation (12 atoms, 72 k-points, 7 steps): 11 s on 4 vCPUs (AMD EPYC).", "LDA single point with band energies, 3 runs (12 atoms, 72 k-points): from 5 s (bands at 7 k-points) to 10 s (bands at 108 k-points) on 4 vCPUs (AMD EPYC), summing to 21 s.", "Together these used 3.3 vCPU-minutes."]}}